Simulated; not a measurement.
{"formula": "Co", "space_group": "P6_3/mmc", "property": "a first look at the mean thermal expansion and, from orthorhombic up, each axis's", "method": {"name": "quasi-harmonic phonons in a learned potential, starting from the crystal as relaxed in r²SCAN", "program": "the learned potential PET-OMat", "settings": {"potential": "PET-OMat"}, "run_in": "PET-OMat", "by_quantity": ["Grüneisen parameter: PET-OMat, quasi-harmonic to first order, on a structure that the potential relaxed and DFT didn't, at 300 K", "heat capacity: PET-OMat, quasi-harmonic to first order, at constant pressure, on a structure that the potential relaxed and DFT didn't, at 300 K", "linear thermal expansion: PET-OMat, quasi-harmonic to first order, on a structure that the potential relaxed and DFT didn't, at 300 K; a mean over directions"], "in_general": "The potential, not DFT, relaxes the crystal, whose phonons are calculated with it pulled and pushed. Grüneisen's relation gives the expansion, at the volume of 0 K. A potential's phonons can change erratically with strain. Which axis expands most is often wrong. The potential gives the forces and stresses. Our own scripts relax the crystal and take its compliance and force constants by finite differences, phonopy interpolates those, and the scripts sum over the modes.", "caveats": ["This first-order formula was chosen here over the full quasi-harmonic one because it matched measured expansions better, and this crystal may have been among those compared."]}, "caution": "Some of these results are doubtful; see the notes after them.", "structure": {"cell": {"a": 2.471, "c": 4.018}, "sites": [["Co", "2c", "1/3", "2/3", 0.25]], "relaxed_in": "r²SCAN", "starting_structure": "a measured one from the Crystallography Open Database"}, "values": {"mean_linear_thermal_expansion_at_300_K_by_a_learned_potential_in_10⁻⁶/K": 15.9, "mean_linear_thermal_expansion_from_300_to_1000_K_by_a_learned_potential_in_10⁻⁶/K": null, "mean_Grüneisen_parameter_at_300_K_by_a_learned_potential": 2.23, "thermal_pressure_coefficient_at_300_K_by_a_learned_potential_in_MPa/K": 7.88, "Reuss_bulk_modulus_at_300_K_by_a_learned_potential_in_GPa": null, "heat_capacity_at_constant_pressure_at_300_K_by_a_learned_potential_in_J/(K·mol_of_atoms)": 23.9, "thermal_expansion_along_a_at_300_K_by_a_learned_potential_in_10⁻⁶/K": 13.7, "thermal_expansion_along_b_at_300_K_by_a_learned_potential_in_10⁻⁶/K": 13.7, "thermal_expansion_along_c_at_300_K_by_a_learned_potential_in_10⁻⁶/K": 20.3}, "notes_on_the_results": {"notes": ["Thermal expansion, quasi-harmonic to first order, in the learned potential PET-OMat, which learned PBE. The potential itself relaxed the crystal, to 10.79 Å³ per atom, and every value here is for that structure, which DFT didn't relax. The phonons are on a dense mesh, with the crystal pulled and pushed a little. The axes are those of its cell in P6_3/mmc, with a = 2.49 and c = 4.01 Å. The values along them are very unsure: the length of our pulls alone can part two equivalent directions by 10 × 10⁻⁶/K, as it did when hcp Zr was treated as orthorhombic. It leaves out electrons, spins, defects, melting and other changes of phase, and any anharmonicity beyond the modes' shift with strain. PET-OMat takes no spins as input, and learned mostly from parallel ones.", "At 300 K the mean linear coefficient is 15.9 × 10⁻⁶/K: 13.7 across c and 20.3 along c. The mean coefficient is 9.3 at 100 K, 14.5 at 200 K, 16.4 at 400 K, 16.7 at 500 K and 16.9 at 700 K. By 1000 K its length along an axis has changed by over 1.7%, beyond which this first-order theory isn't trusted. At face value, and if the crystal stays solid, it gives an average of 16.8 from 300 to 1000 K, which isn't counted as a result. The modes and the stiffness are kept as at 0 K, so a real crystal's coefficient usually rises further when hot.", "At 300 K the coefficient is the mean Grüneisen parameter, 2.23, times the heat capacity, 3.53 J/(K cm³), over three times the bulk modulus, 165.1 GPa by Reuss's bound, all at the volume that zero-point motion gives at 0 K. The first two multiply to the thermal pressure coefficient, by which the pressure rises at fixed volume: 7.88 MPa/K.", "The lowest third of the modes, at 138 cm⁻¹ on average, have a Grüneisen parameter of 2.08, and add 5.1 × 10⁻⁶/K to the mean coefficient. For the middle third (192 cm⁻¹) those are 2.35 and 5.6, and for the highest (251 cm⁻¹) 2.27 and 5.2.", "If the cell were held, the thermal pressure would grow by 7.32 across c and 9.00 along c, in MPa/K. The compliances that turn that into strain, at the volume of 0 K, are S₁₁ + S₁₂ = 2.72, S₁₃ = −0.69 and S₃₃ = 3.38 per TPa.", "Zero-point motion changes the static crystal's volume by +0.76%, and warming to 300 K by a further +0.94%. The bulk modulus, 152.3 GPa in the static crystal, rises with that, where a crystal's usually falls. So the 180.9 GPa that it comes to when warm isn't counted as a result, and the coefficients, which are divided by it, are less sure. The heat capacity at 300 K is 23.1 J/(K·mol of atoms) at constant volume, and 23.9 at constant pressure."], "on_the_method": {"caveats": ["The phonons are on a dense mesh, with the crystal pulled and pushed a little. The axes are those of its cell in P6_3/mmc, with a = 2.49 and c = 4.01 Å. The values along them are very unsure: the length of our pulls alone can part two equivalent directions by 10 × 10⁻⁶/K, as it did when hcp Zr was treated as orthorhombic. It leaves out electrons, spins, defects, melting and other changes of phase, and any anharmonicity beyond the modes' shift with strain."]}}, "run_times": {"this_calculation": ["The learned potential PET-OMat, relaxation (2 atoms): 6 s on 4 vCPUs (Intel Xeon).", "The learned potential PET-OMat, relaxation, and quasi-harmonic phonons in supercells (2-atom unit cell): 12 s on 4 vCPUs (Intel Xeon).", "Together these used 72 vCPU-seconds."]}}